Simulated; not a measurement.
{"formula": "La6N5F", "space_group": "C2/m", "property": "optical response and colour of a metal", "method": {"name": "r²SCAN", "program": "dft", "known_error": "In our tests on 21 metals, its reflectance near 633 nm missed the measured one by 4 percentage points in the median, but by 19 to 28 in copper, TiN and AuAl₂, and in an earlier test by 38 in VN."}, "notes": ["The spectrum is that of independent particles, without local fields or spin–orbit coupling. The free electrons' damping isn't calculated, but taken as 0.1 eV. The transitions between bands are smeared by 0.1 eV, and their lifetimes, which would smooth peaks and dips, are left out.", "A reflectance is a flat surface's at normal incidence, and the colour is that of its mirror reflection in daylight. They and ε are means over polarisations. The film is free-standing and has that mean ε, and the sunlight is AM1.5G. The sphere is far smaller than the wavelength, and a value for a range is a mean over photon energy. The dip is the lowest clear local minimum from 390 to 750 nm, and its place is only rough.", "r²SCAN misplaces the f levels of La, so the transitions from or to them are unreliable.", "The lowest plasmon is taken as the first energy at which ε₁ rises through zero with an ε₂ under 2, or under 5 if that zero is sharp. The strongest peak of energy loss can lie far higher."], "structure": {"cell": {"a": 6.476, "b": 11.224, "c": 6.467, "beta": 109.64}, "sites": [["La", "4i", 0.2377, 0, 0.7607], ["La", "8j", 0.2418, 0.1737, 0.2456], ["N", "2a", 0, 0, 0], ["N", "4g", 0, 0.3276, 0], ["N", "4h", 0, 0.1648, 0.5], ["F", "2d", 0, 0.5, 0.5]], "relaxed_in": "r²SCAN", "starting_structure": "a calculated one from the Alexandria database"}, "values": {"unscreened_plasma_energy_of_free_electrons_eV": 3.98, "least_unscreened_plasma_energy_over_polarisations_eV": 3.9, "polarisation_of_plasmon_and_onset": "none, as they are those of the mean ε", "lowest_plasmon_eV": 1.65, "interband_onset_eV": null, "width_of_clear_window_above_plasmon_eV": 0.5, "reflectance_percent": {"450 nm": 18, "550 nm": 14, "633 nm": 7, "650 nm": 5}, "permittivity_at_633_nm": {"ε1": 2.7, "ε2": 0.75}, "dip_in_reflectance": {"wavelength_nm": 700, "reflectance_percent": 3}, "interband_ε2": {"0.5 eV": 8.7, "0.75 eV": 2.6, "1 eV": 1.3, "1.25 eV": 0.84, "1.5 eV": 0.54, "2 eV": 0.61, "3 eV": 2.9, "5 eV": 6.7}, "colour_CIELAB": {"L*": 43, "a*": -8, "b*": -12, "C*": 14}, "sunlight_absorbed_by_an_opaque_piece_percent": 58, "daylight_through_a_10_nm_film_percent": 83, "width_of_hyperbolic_range_eV": 0.0, "absorption_of_a_small_sphere_in_water_um2_per_um3": {"400 to 700 nm": 6.9, "700 to 1350 nm": 30}, "mean_interband_ε2_from_800_to_2500_nm": 2.0}, "ground_state": {"method": "r²SCAN", "program": "dft", "energy_above_hull_meV_per_atom": 0, "magnetic_order": "none"}, "notes_on_the_results": {"notes": ["The free electrons' plasma energy is 3.98 eV (4.0 along b, 4.0 along a and 3.9 perpendicular to the ab plane). With the transitions between bands, the lowest plasmon lies at 1.65 eV, where the mean ε₁ rises through zero and ε₂, with the free electrons' part, is 0.81.", "Up to 8 eV, the mean ε₂ of the transitions between bands has a local peak of 7.8 at 5.3 eV. It is already over 1 at 0.3 eV, the lowest energy that is looked at, so no onset is given. But it falls under 1 higher up. Counting only energies below 5 eV, it stays there longest from 1.16 eV, and that stretch ends at 2.15 eV. It stays under 1 from the plasmon up to 2.15 eV, which is a clear window of 0.50 eV.", "Between 0.5 and 5 eV, a small sphere of it in water absorbs with its most prominent peak at 1.37 eV, where its cross-section for each volume is 113 μm² per μm³ and ε is −3.6 + 1.2i for the polarisation that absorbs most. The sphere's plasmon needs ε₁ near −3.5 and a small ε₂."]}, "run_times": {"this_property": ["r²SCAN single point with independent-particle optics (12 atoms, 288 k-points, 137 empty bands): 43 min on 16 vCPUs (AMD EPYC)."]}}